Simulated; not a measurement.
{"formula": "Ba2Pd4CuSn3", "space_group": "P-4m2", "property": "Mössbauer parameters", "of": {"nucleus": "119Sn"}, "method": {"name": "r²SCAN", "program": "dft", "known_error": "In our tests its isomer shifts missed 27 measured ones by 0.12 mm/s on average, and its splittings were typically a quarter off, and too large for tin(II)."}, "notes": ["The parameters are for atoms at rest. Velocities are for the γ ray of 23.87 keV. The splitting has the sign of eQVzz, for the excited level's tabulated quadrupole moment Q of −132 mb (Stone, IAEA, INDC(NDS)-0833, 2021). A site's number counts its element's sites in the structure's order.", "The isomer shift is against CaSnO₃ or SnO₂, from the density at the nucleus by a straight line that is fitted to the measured shifts of 27 sites. How well it ranks similar crystals hasn't been tested.", "Spin–orbit coupling is left out, which can move the gradients at and beside Sn. In our tests it moved some heavy elements' by next to nothing, and Bi's in Bi₂Se₃ by over half."], "structure": {"cell": {"a": 4.659, "c": 10.83}, "sites": [["Ba", "2g", 0, 0.5, 0.2567], ["Pd", "1a", 0, 0, 0], ["Pd", "1b", 0.5, 0.5, 0], ["Pd", "2g", 0, 0.5, 0.6229], ["Cu", "1c", 0.5, 0.5, 0.5], ["Sn", "1d", 0, 0, 0.5], ["Sn", "2g", 0, 0.5, 0.8775]], "relaxed_in": "r²SCAN", "starting_structure": "a calculated one from the Alexandria database"}, "values": {"sites": {"Sn1": {"isomer_shift_mm_per_s": 1.98, "quadrupole_splitting_mm_per_s": 0.9, "Vzz_1e21_V_per_m2": -10.9, "asymmetry": 0, "Vzz_axis": "along c"}, "Sn2": {"isomer_shift_mm_per_s": 1.91, "quadrupole_splitting_mm_per_s": -0.04, "Vzz_1e21_V_per_m2": 0.42, "asymmetry": 0.51, "Vzz_axis": "at right angles to c"}}, "mean_isomer_shift_mm_per_s": 1.93}, "ground_state": {"method": "r²SCAN", "program": "dft", "energy_above_hull_meV_per_atom": 59, "magnetic_order": "none"}, "notes_on_the_results": {"notes": ["At Sn2, a coarser mesh of k-points changes the quadrupole splitting by 0.01 mm/s.", "By Löwdin's projections, Sn1's valence shell holds 1.42 s and 2.80 p electrons, of which the p orbital along the axis of Vzz holds 0.98 electrons, and the two across it 0.91 each on average; Sn2's valence shell holds 1.40 s and 2.74 p electrons, of which the p orbital along the axis of Vzz holds 0.91 electrons, and the two across it 0.92 each on average. These counts move charge from anions to cations, so they compare only between sites with like neighbours, and to about 0.03 electron. In our tests an imbalance of under 0.2 electron followed the gradient poorly. In a few test crystals an s electron was worth about +3.6 mm/s of shift, and a p electron −0.4."]}, "run_times": {"this_property": ["r²SCAN single point with electric field gradients (10 atoms, 1,620 k-points): 40 s on 16 vCPUs (AMD EPYC).", "r²SCAN single point with electric field gradients (10 atoms, 784 k-points): 91 s on 4 vCPUs (AMD EPYC).", "r²SCAN single point (10 atoms, 384 k-points): 75 s on 4 vCPUs (AMD EPYC).", "Together these used 22 vCPU-minutes."]}}